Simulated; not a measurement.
{"what": "The least recoil energy that knocks Si(OH)₂ off a surface, as in sputtering and in the ion step of plasma atomic layer etching", "surface": "a rearranged form of amorphous SiO₂ with OH, then modified (added HF: 1 in the cell, or 0.7 per nm²)", "kick": "It's given to the group Si(OH)₂, led by its Si, along the outward normal. All its atoms get the same velocity, whereas a real collision usually hits one. Of a recoil of the Si alone, only 45% would be the motion of the group as a whole, so its threshold could be quite different.", "series": "Other records change the material, its ending, the modifier, its coverage, the kicked atoms or the angle.", "method": "Born–Oppenheimer molecular dynamics in plane-wave PAW DFT, with r²SCAN in VASP, a cutoff of 400 eV and no dipole correction. It has Γ alone, Gaussian smearing of 0.08 eV, whose free energy it follows, and the PAW files F, H, O and Si.", "search": "The kicked atoms are given one common velocity, and the rest start still, at 0 K. Velocity Verlet moves them on VASP's forces, with no thermostat and a time step that keeps each move under about 0.1 Å. As bonds stretch, the electrons are solved again from spin-polarised starts, and a lower state is taken. A trial near the threshold then goes back to about where that state became the lower. The energy that it still gains is added to the outward motion of the kicked atoms and their ligands. A trial ends once the leading atom has turned back, or has come clear, with whatever it carries, by 2.5 Å more than the covalent radii's sum and at least 4 Å, or by 0.8 Å less once it's over the whole slab and pulled by under 0.2 eV/Å. One that does neither in 1.6 ps or 700 steps, or that nears the slab's next image, counts as not leaving. One that is clear counts as leaving if it has energy to spare. That is its kinetic energy along the normal, less the binding that remains and the numerical drift of the total energy, of which a hot molecule, or one with atoms that weren't kicked, is charged only its rise's share. The binding comes from the slab and the fragment calculated apart, each neutral and as it stands. Kicks are tried until one that takes it off and one that doesn't lie within 6%. That assumes that a stronger kick never does less, which can fail where the atom runs into others or can take them with it. Where that seemed likely, a weaker kick was tried too.", "limits": "This is one site and one direction, and counts only the first flight. What leaves is taken to be neutral, and the electrons stay in their lowest state that was found. Their total spin is free to change, which a real flight may be too quick for, and would then cost more. There are no vibrations, which would spread the threshold, and no spin–orbit coupling, which would lower it for a heavy open-shell atom. It isn't the ion energy at which sputtering begins, since an ion passes on only part of its energy, and that has to be turned outwards.", "check_against_measurements": "Three thresholds in r²SCAN were checked against electron-beam damage. A threshold's largest part is the energy to free an atom, which was checked by 24 elements' cohesive energies, without zero-point or spin–orbit terms. In r²SCAN those are a mean of 0.36 eV (6%) off, and the differences between elements 0.51 eV (25%), of which 94% have the right sign. The three thresholds meet the marks that were set beforehand, and those differences miss theirs, of 20%. Neither check has a surface of this sort, so it's unchecked.", "slab": "FH₁₃O₆₀Si₂₉, over 145 Å². The slab was cut from a glass that the learned potential PET-MAD-S 1.6 quenched from the melt, and that r²SCAN+rVV10 relaxed to zero stress. Its lower part is held, and the cut bonds there are capped with H or OH. That potential chose which silanols to condense, and annealed the top, and r²SCAN+rVV10 then chose among several forms. This is one patch of 1.5 nm² of one glass, whose sites differ from each other and from other patches'. It has strained small rings, and hollows about 5 Å deep. All that, and any count in its name, describes the surface as it was first made. A further search with nothing added, on learned potentials and then in DFT, found a rearranged form, which is the start here. Its energy against the first, in eV a cell, is -1.62 in r²SCAN+rVV10, -2.00 in RPBE and -1.62 in rev-vdW-DF2. Back bonds broken: 3 Si–O. New ones: 2 Si–O. A real surface needn't have this form. The modified layer is the lowest, in r²SCAN+rVV10 in our DFT code, of those that learned potentials proposed after 3,880 trial structures. A plasma leaves a layer that is less ordered, and often thicker. Its lattice is r²SCAN+rVV10's, from our DFT code. Its free atoms were relaxed in r²SCAN in VASP, to a largest force of 0.03 eV/Å.", "threshold_in_r²SCAN": {"eV": 16.2, "between_eV": [15.77, 16.64], "found": "as the middle of those two kicks, to within 2.7%", "the_Si_leaves_just_above_it_as": "SiO(OH)₂"}, "the_kicked_atoms": {"about": "In r²SCAN, before the kick. Bonds are judged by distance, up to 1.25 times the covalent radii's sum, but none is counted between a compound's cations, and only one for an H on a non-metal. Bader's charges scatter by about 0.1 e between like atoms.", "kicked_mass_Da": 62.1, "depth_of_the_Si_under_the_highest_atom_Å": 2.52, "bonds_to_the_rest_Å": {"Si–O": [1.63, 1.63]}, "bonds_within_the_group_Å": {"Si–O": [1.6, 1.64], "O–H": [0.96, 0.97]}, "Bader_charges_e": {"the_kicked_Si": 3.22, "the_whole_group": 1.64, "mean_of_the_atoms_that_hold_it": {"O": -1.62}}, "the_slab's_gap_on_these_k_points_eV": 6.5}, "frozen_removal_energy": {"about": "The energy to take the kicked atoms far away with every atom frozen, theirs and the slab's, as single points on the r²SCAN structure. The slab and the free atoms are each neutral, and each the lowest that a few starting spins led to. The other methods start from r²SCAN's electronic states, and only rVV10 has long-range dispersion. Nothing relaxes, so it's more than a desorption energy.", "eV": {"r²SCAN": 11.05, "r²SCAN+rVV10": 11.31, "PBEsol": 11.0, "RPBE": 9.69, "HSE06": 10.83}, "the_methods": "agree that it costs energy", "spread_eV": 1.62, "spread_%_of_r²SCAN's": 14.6, "moments_in_r²SCAN_μB": {"free Si(OH)₂": 0, "the slab that is left": 2.0}}, "trials_in_r²SCAN": [{"kick_eV": 15.77, "outcome": "the Si turned back", "after_fs": 164, "steps_calculated": 115, "highest_rise_of_the_group's_centre_Å": 4.02, "gained_by_changes_of_spin_state_eV": 0.02, "drift_of_the_total_energy_%_of_the_kick": 2.1}, {"kick_eV": 16.64, "outcome": "SiO(OH)₂ leaves", "after_fs": 162, "steps_calculated": 115, "highest_rise_of_the_group's_centre_Å": 5.02, "kinetic_energy_along_the_normal_eV": 1.16, "binding_that_remains_eV": 0.09, "spare_eV": 0.96, "gained_by_changes_of_spin_state_eV": 0.02, "drift_of_the_total_energy_%_of_the_kick": 1.3}, {"kick_eV": 19.71, "outcome": "SiO(OH)₂ leaves", "after_fs": 111, "steps_calculated": 87, "highest_rise_of_the_group's_centre_Å": 5.22, "kinetic_energy_along_the_normal_eV": 5.35, "binding_that_remains_eV": 0.09, "spare_eV": 5.08, "gained_by_changes_of_spin_state_eV": 0.02, "drift_of_the_total_energy_%_of_the_kick": 1.4}], "the_slowest_flight_that_left": {"about": "In r²SCAN, after the kick of 16.64 eV. The rise, the kinetic energy and the pull are along the normal, for the centre of mass of the kicked atoms with any ligands that hung on them, less any that have broken away. Their moment is that within the PAW spheres, which hold only part of it.", "columns": ["fs", "rise_Å", "kinetic_energy_eV", "the_cell's_potential_energy_eV", "pull_back_eV_per_Å", "moment_μB"], "rows": [[7.54, 0.53, 14.39, 2.07, 6.17, 0.0], [15.09, 1.0, 11.28, 4.44, 6.76, 0.0], [24.29, 1.51, 8.03, 6.49, 6.05, 0.0], [36.28, 2.04, 5.4, 8.31, 3.1, 0.0], [48.28, 2.51, 4.4, 9.24, 2.35, 0.0], [63.28, 3.01, 2.84, 10.02, 3.32, 0.0], [82.78, 3.51, 1.76, 11.07, 0.06, 0.0], [103.35, 4.0, 1.63, 11.44, 2.19, 0.01], [130.93, 4.53, 1.06, 11.99, -0.4, 0.0], [162.43, 5.02, 0.48, 11.32, -1.22, 0.0]], "hardest_pull_eV_per_Å": 6.76, "at_a_rise_of_Å": 1.0, "as_SiO(OH)₂_comes_clear": {"angle_from_the_normal_deg": 48, "kinetic_energy_of_its_sideways_motion_eV": 1.44, "kinetic_energy_of_its_rotation_and_vibration_eV": 1.11, "kinetic_energy_of_the_slab_eV": 1.84, "largest_move_of_an_atom_of_the_slab_Å": 2.05}}, "tests_of_the_method": {"The frozen removal energy in r²SCAN on a shifted 2×2 mesh": {"eV": 11.05, "difference_eV": 0.0, "difference_%": 0.0}}, "structure": {"about": "In Å, with atoms counted from 0.", "cell": [[12.048, 0.0, 0.0], [-0.184, 12.041, 0.0], [0.0, 0.0, 25.1]], "symbols": ["O", "Si", "Si", "Si", "O", "Si", "O", "O", "O", "O", "O", "O", "O", "O", "O", "O", "Si", "Si", "Si", "Si", "Si", "O", "O", "O", "O", "O", "H", "H", "O", "O", "H", "H", "H", "H", "Si", "Si", "O", "O", "O", "O", "O", "Si", "O", "O", "O", "O", "Si", "Si", "O", "Si", "Si", "O", "O", "O", "Si", "O", "O", "Si", "O", "O", "Si", "O", "Si", "Si", "Si", "O", "Si", "O", "O", "O", "O", "O", "O", "O", "O", "O", "O", "Si", "O", "O", "Si", "Si", "O", "O", "Si", "O", "Si", "Si", "O", "O", "O", "O", "O", "O", "O", "H", "H", "F", "H", "H", "H", "H", "H"], "positions": [[8.161, 3.645, 3.092], [6.606, 3.958, 3.436], [6.571, 8.685, 3.449], [0.771, 0.764, 3.654], [7.192, 10.182, 3.744], [9.444, 3.98, 4.027], [5.076, 8.57, 4.086], [7.549, 7.546, 4.092], [5.941, 2.668, 4.148], [2.237, 0.405, 4.21], [6.488, 5.182, 4.481], [9.145, 0.083, 4.704], [11.695, 0.874, 4.784], [9.067, 5.368, 4.81], [3.884, 10.753, 4.875], [9.703, 2.679, 4.951], [7.654, 6.183, 4.968], [7.948, 10.878, 5.0], [10.2, 1.178, 5.301], [4.285, 9.267, 5.312], [3.326, 0.06, 5.346], [8.806, 9.659, 5.647], [2.968, 8.441, 5.835], [6.863, 11.426, 6.101], [5.329, 9.28, 6.562], [2.308, 11.819, 6.685], [5.891, 4.253, 2.189], [6.495, 8.504, 2.0], [0.771, 2.226, 2.933], [0.269, 11.59, 2.618], [10.634, 4.226, 3.212], [2.94, 4.14, 3.884], [1.397, 2.37, 2.221], [11.44, 11.547, 2.236], [2.857, 4.256, 5.334], [5.28, 2.542, 5.613], [4.439, 1.175, 5.633], [2.71, 5.835, 5.595], [4.255, 3.737, 5.972], [1.639, 3.447, 6.062], [7.477, 6.433, 6.543], [2.974, 7.025, 6.627], [6.49, 2.618, 6.655], [10.235, 1.107, 6.924], [4.449, 6.91, 7.311], [11.483, 3.332, 7.556], [1.049, 3.221, 7.563], [6.986, 11.549, 7.725], [8.846, 3.212, 7.807], [10.236, 2.377, 7.947], [7.387, 2.522, 7.977], [1.839, 6.967, 7.768], [7.702, 0.953, 8.215], [8.103, 10.44, 8.108], [2.07, 0.25, 8.166], [1.487, 1.769, 8.124], [0.797, 11.233, 8.714], [11.454, 10.45, 8.962], [5.571, 11.378, 8.49], [3.18, 12.305, 9.123], [1.399, 5.963, 8.958], [11.915, 6.341, 9.329], [4.629, 11.911, 9.714], [10.289, 0.7, 10.585], [2.035, 7.301, 11.502], [5.452, 1.14, 10.459], [11.446, 7.552, 10.33], [2.312, 6.233, 10.283], [2.736, 8.724, 11.167], [11.65, 8.992, 9.632], [1.596, 4.416, 8.526], [8.832, 0.52, 11.206], [4.458, 10.723, 10.801], [2.727, 6.787, 12.869], [10.551, 11.334, 9.957], [7.167, 2.627, 11.731], [10.402, 1.893, 9.478], [9.214, 9.615, 7.239], [10.68, 10.22, 7.546], [9.183, 8.075, 7.719], [5.205, 8.255, 7.849], [7.932, 7.074, 7.943], [6.644, 7.911, 8.467], [4.299, 8.843, 9.043], [4.204, 9.14, 10.629], [9.941, 7.229, 10.783], [8.733, 6.136, 10.651], [5.97, 2.663, 10.626], [7.488, 6.535, 11.574], [5.309, 8.256, 11.451], [4.794, 3.658, 11.112], [8.346, 6.014, 9.07], [6.573, 3.174, 9.201], [9.161, 4.652, 11.191], [0.428, 7.504, 11.598], [4.25, 4.126, 10.47], [7.746, 3.415, 11.759], [11.351, 1.113, 11.695], [8.261, 1.26, 11.497], [9.83, 4.154, 10.705], [4.993, 7.851, 12.271], [6.85, 7.234, 11.349], [2.619, 5.878, 13.167]], "held_atoms": [0, 1, 2, 3, 4, 5, 6, 7, 8, 9, 10, 11, 12, 13, 14, 15, 16, 17, 18, 19, 20, 21, 22, 23, 24, 25, 26, 27, 28, 29, 30, 31, 32, 33], "kicked_atoms": [86, 88, 101, 93, 99], "direction_of_the_kick": [0, 0, 1], "moves_of_over_0.2_Å_by_the_end_of_the_trial_at_16.64_eV": {"O 37": [-0.23, -0.05, 0.13], "O 39": [0.17, -0.19, 0.21], "O 40": [-0.39, -0.02, -0.1], "Si 41": [-0.19, 0.01, 0.06], "O 42": [-0.17, -0.02, 0.16], "O 44": [-0.26, 0.06, 0.2], "O 45": [-0.06, -0.14, -0.21], "O 48": [-0.06, -0.16, -0.11], "O 51": [-0.23, -0.12, 0.04], "O 53": [-0.21, -0.19, 0.01], "O 55": [-0.24, -0.16, 0.1], "O 56": [-0.15, -0.13, -0.05], "Si 57": [-0.17, 0.03, 0.14], "O 59": [-0.23, -0.22, 0.03], "Si 60": [-0.14, -0.07, 0.14], "O 61": [-0.07, 0.1, 0.26], "Si 62": [-0.18, -0.07, -0.07], "Si 64": [0.22, -0.06, 0.1], "O 65": [-0.48, 0.14, -0.25], "Si 66": [0.21, 0.13, 0.32], "O 69": [0.02, 0.13, 0.3], "O 70": [-0.29, -0.11, 0.2], "O 71": [0.06, 0.27, 0.23], "O 73": [0.27, -0.19, 0.01], "O 74": [-0.12, 0.1, 0.13], "O 75": [-0.49, -0.26, 0.23], "O 78": [-0.17, -0.13, 0.2], "O 79": [-0.24, -0.11, -0.16], "Si 81": [-0.16, -0.2, -0.12], "O 82": [-0.15, -0.26, 0.07], "O 83": [0.11, 0.2, 0.05], "O 85": [0.71, -0.29, 3.52], "Si 86": [1.96, 1.56, 4.94], "Si 87": [-0.21, -0.06, -0.01], "O 88": [3.08, 2.72, 4.4], "O 89": [0.2, 0.09, -0.08], "O 91": [0.16, -0.34, -0.53], "O 92": [0.18, -0.14, 0.23], "O 93": [1.83, 2.29, 5.75], "O 94": [0.24, -0.03, 0.27], "H 95": [-0.39, -0.29, 0.17], "H 96": [-1.49, -0.93, 1.06], "H 98": [-0.01, 0.21, 0.22], "H 99": [1.17, 1.82, 6.14], "H 100": [1.31, 0.41, -1.45], "H 101": [3.65, 2.66, 3.91], "H 102": [1.04, 0.03, -0.44]}}, "run_times": ["r²SCAN relaxation in VASP (103 atoms): 734 s on 32 vCPUs (Intel Xeon).", "single point in VASP (r²SCAN), 6 runs (97 to 103 atoms): 48 to 890 s each on 32 vCPUs (AMD EPYC, Intel Xeon).", "single points of a free atom or molecule in VASP, in several spin states (r²SCAN), 3 runs (5 to 6 atoms): 36 to 65 s each on 16 vCPUs (AMD EPYC, Intel Xeon).", "a leg of a r²SCAN trajectory in VASP, 7 runs (103 atoms): 981 to 4,776 s each on 32 vCPUs (AMD EPYC, Intel Xeon).", "single points in VASP (r²SCAN, r²SCAN+rVV10, PBEsol, RPBE), 2 runs (98 to 103 atoms): 168 to 558 s each on 32 vCPUs (AMD EPYC, Intel Xeon).", "single points of a free atom or molecule in VASP, in several spin states (r²SCAN, r²SCAN+rVV10, PBEsol, RPBE) (5 atoms): 83 s on 16 vCPUs (AMD EPYC).", "r²SCAN single point in VASP, with Bader's charges by critic2 (103 atoms): 174 s on 32 vCPUs (Intel Xeon).", "single points in VASP (r²SCAN, HSE06), 2 runs (98 to 103 atoms): 389 to 932 s each on 32 vCPUs (AMD EPYC, Intel Xeon).", "single points of a free atom or molecule in VASP, in several spin states (r²SCAN, HSE06) (5 atoms): 74 s on 16 vCPUs (AMD EPYC)."]}